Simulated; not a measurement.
{"formula": "CdTe", "space_group": "F-43m", "property": "barrier to an atom's migration", "of": {"atom": "Te", "mechanism": "interstitial", "path": "the easiest that leads in all three directions"}, "method": {"name": "r²SCAN+rVV10 in a supercell, on paths from nudged elastic bands in the learned potential PET-MAD", "program": "The DFT code, with UPET 0.3.1 and ASE 3.30 for the paths", "known_error": "For insulators' own interstitials we have compared only four barriers with measurements, and plain r²SCAN was 0.2 to 0.4 eV too low for F in three fluorites, and 0.06 for Ag in AgBr."}, "notes": ["The barrier is the least energy, above the lowest form of one isolated interstitial, at which the hops that were found join into one network in three directions. The energy to make the interstitial, its binding to other defects, and zero-point motion are left out.", "The supercell has 54 atoms and repeats every 13.8 Å, with the crystal's lattice held. The supercell is neutral, but its interstitial may pass charge to the crystal's bands, and a real one may be charged.", "The potential's own values, the hops' lengths, the neighbours at the saddle and the size corrections come from structures that the learned potential PET-MAD relaxed and DFT didn't. The potential was trained on r²SCAN.", "Each energy has its own size correction, for the strain between the defect and its periodic copies, which the potential finds in a cell of 324 atoms.", "For such a defect a potential can be much farther from DFT than for a simple ion in a salt.", "Fixed settings of the search for hops, unless a run says otherwise: BFGS relaxes the defect's forms to 0.015 eV/Å or for 150 steps, whichever comes first. A band starts with 5 to 9 images between its ends, and has springs of 1 eV/Å² and the improved tangent. FIRE moves it to 0.3 eV/Å or for 25 steps, and then, with its top image climbing and looser limits for the others, to 0.04 eV/Å or for 80 steps. A band that passes a resting place is split there. A top image that hasn't settled is then moved on its own, by BFGS. A hop is given up if its ends relax to other places, if over 0.12 eV/Å is left on its top image, or if an atom jumps over 2.2 Å between images. In a larger cell BFGS relaxes each form and saddle to 0.01 eV/Å or for 110 steps, with a saddle kept from moving along its band. Any band still running 120 minutes into the search is stopped, and so is any relaxation at 180 minutes.", "Fixed settings of DFT's correction of a hop: it takes up to 10 quasi-Newton steps, which start from the potential's force constants and move no atom over 0.2 Å. They end once the next is predicted to change the energy by under 0.02 eV, or 0.06 after the last that is allowed, and that change is added. A saddle whose first forces reach 0.15 eV/Å (rms) is also tested by a step off it.", "The values leave out spin–orbit coupling.", "The remaining notes are on the crystal's structure and ground state.", "Without spin–orbit coupling, a narrow gap in r²SCAN+rVV10 of a compound of Sb, Te, Hg or Tl can be too wide as well as too narrow.", "With spin–orbit coupling a gap in r²SCAN+rVV10 is usually too narrow, so it needn't be nearer the real one than the gap without."], "caution": "Some of these results are doubtful; see the notes after them.", "values": {"barrier_in_all_three_directions_eV": 0.29, "hops_calculated_in_DFT": [{"between": "two like forms of the interstitial", "atoms_move_by_Å": [1.82, 1.47, 1.45], "saddle_above_the_lowest_form_eV": 0.1}, {"between": "two like forms of the interstitial", "atoms_move_by_Å": [2.01, 0.77], "saddle_above_the_lowest_form_eV": 0.29}], "neighbours_of_the_atom_that_moves_farthest": {"at_the_limiting_saddle": "2 Cd at 2.76 to 2.83 Å and 1 Te at 2.68 Å", "nearest_other_atom_there": "Te at 3.81 Å", "nearest_Cd_there_had_they_not_moved": "2.27 to 2.37 Å"}, "size_correction_in_the_barrier_eV": -0.08, "by_the_learned_potential_alone": {"barrier_in_all_three_directions_eV": 0.22, "energies_along_the_limiting_hop_without_size_correction_eV": [0.0, 0.04, 0.17, 0.3, 0.19, 0.06, 0.02], "limiting_hop_bows_by_Å": 0.5}}, "structure": {"cell": {"a": 6.52}, "sites": [["Cd", "4a", 0, 0, 0], ["Te", "4c", 0.25, 0.25, 0.25]], "relaxed_in": "r²SCAN+rVV10", "starting_structure": "a measured one from the Crystallography Open Database"}, "ground_state": {"method": "r²SCAN+rVV10", "program": "dft", "energy_above_hull_meV_per_atom": 0, "magnetic_order": "none"}, "notes_on_the_results": {"notes": ["As the potential relaxes it, without DFT, the interstitial is a pair of Te atoms 2.79 Å apart, in place of one on a site of Te.", "For the saddle, DFT's energy is that of a structure which the potential relaxed and DFT didn't, since DFT's forces on it were already small.", "The interstitial and the saddle were both started with a spin, and ended with none.", "On the potential's interstitial and saddle, r²SCAN+rVV10 found forces of 0.07 eV/Å (rms). Relaxing the interstitial in r²SCAN+rVV10 moved atoms by up to 0.09 Å. That took 1 step for the interstitial.", "The easiest path, which crosses the crystal along ⟨110⟩, or along a like direction in a separate row, takes 0.10 eV, by a calculation that rests partly on structures which only the potential relaxed.", "In the supercell the potential has 0.21 eV for the saddle that limits its own easiest path, and on the same structures, with no atom moved, a second potential, PET-OMat, has 0.13 eV.", "The search follows a limited number of forms and hops, and can miss a lower path. Of 7 candidate hops, 4 were followed to a saddle, and 2 of those proved to be several hops in a row."]}, "run_times": {"this_property": ["The learned potential PET-MAD, relaxations and nudged elastic bands for an interstitial's hops (55 atoms, at least 4 paths, minima and saddles relaxed again with 325 atoms): 3.6 min on 16 vCPUs (AMD EPYC).", "The learned potential PET-MAD, finite-difference Hessian to precondition DFT's steps, 3 runs (55 atoms): 41 to 52 s each on 4 vCPUs (AMD EPYC), summing to 2.4 min.", "r²SCAN+rVV10 single point, 5 runs (55 atoms, 1 k-point, spin-polarised): 2.3 to 5.0 min each on 16 vCPUs, summing to 20 min.", "Together these used 6.6 vCPU-hours."]}}